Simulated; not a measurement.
{"formula": "Ba2Zn4Ga3Si", "space_group": "P-4m2", "property": "plasma frequency and Fermi velocity", "method": {"name": "r²SCAN", "program": "The DFT code and BoltzTraP2 26.3.1", "known_error": "In our tests on 28 metals, its plasma frequencies missed the measured ones by 13% in the median and were mostly too high, most of all in the magnets Fe and FeSn, at 1.7 and 2.6 times the measured."}, "notes": ["BoltzTraP2 interpolated the bands from 1560 irreducible k-points. The sums over the Fermi surface are at 300 K, without spin–orbit coupling. The plasma frequency is Drude's, unscreened. All electrons are taken to have one mean free path λ, which isn't calculated. Correlations that make electrons heavier are left out."], "structure": {"cell": {"a": 4.454, "c": 10.895}, "sites": [["Ba", "2g", 0, 0.5, 0.2525], ["Zn", "1a", 0, 0, 0], ["Zn", "1b", 0.5, 0.5, 0], ["Zn", "2g", 0, 0.5, 0.6261], ["Ga", "1c", 0.5, 0.5, 0.5], ["Ga", "2g", 0, 0.5, 0.8721], ["Si", "1d", 0, 0, 0.5]], "relaxed_in": "r²SCAN", "starting_structure": "a calculated one from the Alexandria database"}, "values": {"plasma_frequency_eV": 4.51, "rms_fermi_velocity_1e5_m_per_s": 6.13, "resistivity_times_mean_free_path_1e-16_ohm_m2": 15.7, "lowest_plasma_frequency_eV": 3.19, "highest_plasma_frequency_eV": 5.04, "resistivity_times_mean_free_path_along_best_axis_1e-16_ohm_m2": 12.6, "resistivity_times_mean_free_path_along_worst_axis_1e-16_ohm_m2": 31.4}, "ground_state": {"method": "r²SCAN", "program": "dft", "energy_above_hull_meV_per_atom": 72, "magnetic_order": "none"}, "notes_on_the_results": {"notes": ["The plasma frequency is 5.04 eV in the ab plane and 3.19 along c, with a root mean square of 4.51. On their own k-mesh, these sums have 0.45 states per eV and atom at the Fermi level.", "The resistivity times λ is 12.6 × 10⁻¹⁶ Ω m² in the ab plane and 31.4 along c, with a harmonic mean of 15.7."]}, "run_times": {"this_property": ["r²SCAN single point with band energies (10 atoms, 196 k-points, bands at 50 k-points): 22 s on 4 vCPUs (AMD EPYC).", "r²SCAN single point with band energies, 8 runs (10 atoms, 196 k-points): from 13 s (bands at 252 k-points) to 50 s (bands at 1,560 k-points) on 16 vCPUs (AMD EPYC), summing to 3.5 min.", "BoltzTraP2, band interpolation and Boltzmann transport, 5 runs (10 atoms, 5 bands): from 5 s (50 irreducible k-points) to 20 s (1,560 irreducible k-points) on 4 vCPUs (AMD EPYC), summing to 43 s.", "Together these used 60 vCPU-minutes."]}}